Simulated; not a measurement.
{"formula": "VMnNiPt", "space_group": "Pmmm", "property": "surface energy and work function", "of": {"face": "(1 0 0)", "terminations": ["VPt, with MnNi at 1.86 Å beneath it as cut", "MnNi, with VPt at 1.87 Å beneath it as cut"]}, "method": {"name": "r²SCAN on a slab", "program": "dft", "known_error": "In our r²SCAN tests on four faces of Fe and Ni, work functions were 0.25 to 1.0 eV too low, and Fe's mean surface energy matched measurement; other magnets' are untested."}, "notes": ["The slab was started in the crystal's magnetic order, and no other was tried at the face.", "The surface stress is rough: in our test on one face of a metal, it went from 0.8 to 1.9 N/m with the mesh and the thickness.", "The moments are sizes, for each element's outermost atoms, however deep those lie. Each is within a sphere whose radius is about 0.4 of its atom's shortest bond, so a change in that bond at the face changes the value by that alone.", "The cut breaks 14.2 Mn–Pt (2.66 Å), 14.2 Ni–Pt (2.63 Å), 14.2 V–Mn (2.63 Å) and 14.2 V–Ni (2.66 Å) bonds per nm², for the two new faces together.", "The slab's two sides differ, so its energy and stress are their means, and any pair of numbers is in the order of the terminations.", "The slab is bare and stoichiometric. A learned potential (PET-OMat) chose its cut and starting positions, from which r²SCAN relaxed it, with its middle held. A reconstruction may have been missed, and no other thickness was tried.", "The values leave out spin–orbit coupling.", "The remaining notes are on the crystal's structure and ground state.", "r²SCAN can give a metal moments that are too large, or that the real one lacks, and can choose the wrong order."], "values": {"mean_surface_energy_J_per_m2": 2.4, "work_function_eV": [4.48, 4.04], "mean_tensile_surface_stress_averaged_over_directions_N_per_m": 1.4, "outer_atoms_move_out_from_slab_middle_A": [{"V": 0.03, "Pt": -0.06}, {"Mn": 0.09, "Ni": -0.14}], "moment_within_spheres_of_topmost_atoms_μB": [{"V": 2.13, "Mn": 3.49, "Ni": 0.48}, {"V": 1.82, "Mn": 4.04, "Ni": 0.3}], "their_moment_within_spheres_in_the_crystal_μB": [{"V": 1.84, "Mn": 3.44, "Ni": 0.4}, {"V": 1.84, "Mn": 3.44, "Ni": 0.4}]}, "structure": {"cell": {"a": 3.73, "b": 3.722, "c": 3.786}, "sites": [["V", "1a", 0, 0, 0], ["Mn", "1f", 0.5, 0.5, 0], ["Ni", "1d", 0.5, 0, 0.5], ["Pt", "1g", 0, 0.5, 0.5]], "relaxed_in": "r²SCAN", "starting_structure": "a calculated one from the Alexandria database", "slab": {"atoms": 12, "thickness_A": 11.2, "surface_cell": {"a": 3.72, "b": 3.79, "gamma": 90.0}}}, "ground_state": {"method": "r²SCAN", "program": "dft", "energy_above_hull_meV_per_atom": 3, "magnetic_order": "ferrimagnetic"}, "run_times": {"this_property": ["The learned potential PET-OMat, first guess at the structure, which DFT may not use (4 atoms): 10 s on 4 vCPUs (Intel Xeon).", "The learned potential PET-OMat, screening and relaxations of candidate slabs, 3 runs (at most 96 atoms): from 24 s (1 face) to 61 s (12 faces) on 16 vCPUs (AMD EPYC), summing to 1.9 min.", "r²SCAN relaxation in a fixed cell, 3 runs (spin-polarised, cell with vacuum): from 35 s (20 atoms, 49 k-points, 4 steps) to 54 s (12 atoms, 100 k-points, 5 steps) on 16 vCPUs, summing to 2.3 min.", "r²SCAN single point, 6 runs (spin-polarised): from 21 s (4 atoms, 4,050 k-points) to 1.7 min (20 atoms, 121 k-points, cell with vacuum) on 16 vCPUs, summing to 5.2 min.", "Together these used 2.5 vCPU-hours.", "These runs were for 3 cuts of its faces together."]}}